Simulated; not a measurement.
{"formula": "Ga4Se3S", "space_group": "P6_3mc", "property": "infrared spectrum", "method": {"name": "r²SCAN+rVV10, from the harmonic vibrations at Γ and the Born charges, with the response to a field in r²SCAN", "program": "dft", "known_error": "In our tests of r²SCAN on 200 measured infrared and Raman lines of 41 crystals, half of the frequencies were within 1.6% and nine in ten within 7%, soft ones worst, but no intensity was compared with a measurement."}, "notes": ["By symmetry, the optical modes are 8E2, seen in Raman spectra alone; 7A1 + 7E1, seen in both Raman and infrared spectra; and 8B1, seen in neither.", "Only a few kinds of bond are examined in naming a mode's motion, so it may also stretch others.", "The lines are at their harmonic, transverse frequencies. Stability away from Γ wasn't calculated. Intensities are areas, averaged over directions and for a mole of the formula as it's written. A relative one has the largest as 100, and is null where symmetry forbids the line. Brackets give the direction of the field that is absorbed. Only the main shares of the kinetic energy are given.", "The remaining notes are on the crystal's structure and ground state.", "The gap in r²SCAN+rVV10 is typically 20 to 30% too narrow, by our tests."], "caution": "Some of these results are doubtful; see the notes after them.", "values": {"infrared_active_lines": 14, "strongest_line_cm-1": 271, "its_intensity_km_per_mol": 537, "total_intensity_km_per_mol": 1365, "highest_polar_longitudinal_frequency_cm-1": 334, "lines": [{"frequency_cm-1": 13, "symmetry": "E2", "relative_intensity": null, "raman_active": true, "kinetic_energy": "Se 53%, Ga 47%"}, {"frequency_cm-1": 14, "symmetry": "E2", "relative_intensity": null, "raman_active": true, "kinetic_energy": "Ga 56%, Se 32%"}, {"frequency_cm-1": 19, "symmetry": "E1 (⊥ c)", "relative_intensity": 0, "raman_active": true, "kinetic_energy": "Ga 52%, Se 41%"}, {"frequency_cm-1": 25, "symmetry": "B1", "relative_intensity": null, "raman_active": false, "kinetic_energy": "Se 52%, Ga 48%"}, {"frequency_cm-1": 27, "symmetry": "B1", "relative_intensity": null, "raman_active": false, "kinetic_energy": "Ga 56%, Se 33%"}, {"frequency_cm-1": 37, "symmetry": "A1 (∥ c)", "relative_intensity": 0, "raman_active": true, "kinetic_energy": "Ga 53%, Se 41%"}, {"frequency_cm-1": 58, "symmetry": "E1 (⊥ c)", "relative_intensity": 0, "raman_active": true, "kinetic_energy": "Se 53%, Ga 47%"}, {"frequency_cm-1": 58, "symmetry": "E2", "relative_intensity": null, "raman_active": true, "kinetic_energy": "Se 53%, Ga 47%"}, {"frequency_cm-1": 66, "symmetry": "E2", "relative_intensity": null, "raman_active": true, "kinetic_energy": "Ga 62%, Se 21%, S 17%"}, {"frequency_cm-1": 66, "symmetry": "E1 (⊥ c)", "relative_intensity": 0, "raman_active": true, "kinetic_energy": "Ga 62%, Se 22%, S 17%"}, {"frequency_cm-1": 133, "symmetry": "A1 (∥ c)", "relative_intensity": 0, "raman_active": true, "kinetic_energy": "Se 83%, Ga 16%"}, {"frequency_cm-1": 134, "symmetry": "B1", "relative_intensity": null, "raman_active": false, "kinetic_energy": "Se 84%, Ga 16%"}, {"frequency_cm-1": 155, "symmetry": "B1", "relative_intensity": null, "raman_active": false, "kinetic_energy": "Se 43%, Ga 31%, S 26%"}, {"frequency_cm-1": 155, "symmetry": "A1 (∥ c)", "relative_intensity": 0, "raman_active": true, "kinetic_energy": "Se 45%, Ga 31%, S 25%"}, {"frequency_cm-1": 213, "symmetry": "E1 (⊥ c)", "relative_intensity": 2, "raman_active": true, "kinetic_energy": "Ga 53%, Se 47%", "motion": "stretches Ga–Se"}, {"frequency_cm-1": 213, "symmetry": "E2", "relative_intensity": null, "raman_active": true, "kinetic_energy": "Ga 53%, Se 47%", "motion": "stretches Ga–Se"}, {"frequency_cm-1": 215, "symmetry": "E2", "relative_intensity": null, "raman_active": true, "kinetic_energy": "Ga 53%, Se 47%", "motion": "stretches Ga–Se"}, {"frequency_cm-1": 215, "symmetry": "E1 (⊥ c)", "relative_intensity": 53, "raman_active": true, "kinetic_energy": "Ga 53%, Se 47%", "motion": "stretches Ga–Se"}, {"frequency_cm-1": 218, "symmetry": "E1 (⊥ c)", "relative_intensity": 79, "raman_active": true, "kinetic_energy": "Ga 53%, Se 47%", "motion": "stretches Ga–Se"}, {"frequency_cm-1": 218, "symmetry": "E2", "relative_intensity": null, "raman_active": true, "kinetic_energy": "Ga 53%, Se 47%", "motion": "stretches Ga–Se"}, {"frequency_cm-1": 248, "symmetry": "A1 (∥ c)", "relative_intensity": 10, "raman_active": true, "kinetic_energy": "Ga 52%, Se 46%", "motion": "stretches Ga–Se"}, {"frequency_cm-1": 253, "symmetry": "B1", "relative_intensity": null, "raman_active": false, "kinetic_energy": "Ga 52%, Se 48%", "motion": "stretches Ga–Se"}, {"frequency_cm-1": 271, "symmetry": "E1 (⊥ c)", "relative_intensity": 100, "raman_active": true, "kinetic_energy": "S 70%, Ga 30%", "motion": "stretches Ga–S"}, {"frequency_cm-1": 271, "symmetry": "E2", "relative_intensity": null, "raman_active": true, "kinetic_energy": "S 70%, Ga 30%", "motion": "stretches Ga–S"}, {"frequency_cm-1": 275, "symmetry": "A1 (∥ c)", "relative_intensity": 6, "raman_active": true, "kinetic_energy": "Ga 53%, S 24%, Se 23%", "motion": "stretches Ga–Se"}, {"frequency_cm-1": 279, "symmetry": "B1", "relative_intensity": null, "raman_active": false, "kinetic_energy": "Ga 55%, Se 23%, S 22%", "motion": "stretches Ga–Se"}, {"frequency_cm-1": 314, "symmetry": "B1", "relative_intensity": null, "raman_active": false, "kinetic_energy": "Ga 84%, Se 16%", "motion": "stretches Ga–Se"}, {"frequency_cm-1": 314, "symmetry": "A1 (∥ c)", "relative_intensity": 0, "raman_active": true, "kinetic_energy": "Ga 84%, Se 16%", "motion": "stretches Ga–Se"}, {"frequency_cm-1": 332, "symmetry": "A1 (∥ c)", "relative_intensity": 4, "raman_active": true, "kinetic_energy": "Ga 60%, S 37%"}, {"frequency_cm-1": 334, "symmetry": "B1", "relative_intensity": null, "raman_active": false, "kinetic_energy": "Ga 58%, S 40%"}]}, "structure": {"cell": {"a": 3.712, "c": 31.907}, "sites": [["Ga", "2a", 0, 0, 0], ["Ga", "2a", 0, 0, 0.0763], ["Ga", "2b", "1/3", "2/3", 0.2467], ["Ga", "2b", "1/3", "2/3", 0.3228], ["Se", "2a", 0, 0, 0.2098], ["Se", "2a", 0, 0, 0.3597], ["Se", "2b", "1/3", "2/3", 0.9632], ["S", "2b", "1/3", "2/3", 0.108]], "relaxed_in": "r²SCAN+rVV10", "starting_structure": "a calculated one, made by putting other elements into a structure from the Materials Project or the Crystallography Open Database and relaxing it with the learned potential PET-OMat"}, "ground_state": {"method": "r²SCAN+rVV10", "program": "dft", "energy_above_hull_meV_per_atom": 8, "magnetic_order": "none"}, "notes_on_the_results": {"notes": ["The Born charges, as means over directions and each element's atoms, are 1.79 for Ga, −1.74 for Se and −1.95 for S. A line's dipole needn't follow from the mean Born charges, since their principal values run from 0.82 to 2.34 for Ga, from −2.19 to −0.84 for Se and from −2.38 to −1.09 for S.", "The lowest vibration at Γ, at 13 cm⁻¹, is too near zero to tell whether the crystal would distort."]}, "run_times": {"this_property": ["r²SCAN+rVV10 finite-difference Γ-point phonons with their ground state (16 atoms, 64 k-points): 8 s on one H100 GPU.", "r²SCAN DFPT permittivity and Born charges with their ground state (16 atoms, 64 k-points, 200-point k-mesh for the density and further k-points of its own for the field's response): 1.8 min on 4 vCPUs (AMD EPYC 9R45).", "Together these used 7.1 vCPU-minutes and 8 s of an H100."]}}